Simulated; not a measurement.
{"formula": "Zr2Ni2In", "space_group": "P4/mbm", "property": "surface energy and work function", "of": {"face": "(1 1 0)", "terminations": ["half a plane of In, with Zr at 0.83 Å beneath it as cut", "half a plane of In, with Zr at 0.83 Å beneath it as cut"]}, "method": {"name": "r²SCAN on a slab", "program": "dft", "known_error": "In our r²SCAN tests, work functions were 0.2 eV too low on average and up to 0.7 (37 faces of 16 crystals), and five elements' mean surface energies within 21% of measurement; compounds' are untested."}, "notes": ["The slab has no spin, so any moment that Ni would take up at the face is left out.", "The surface stress is rough: in our test on one face of a metal, it went from 0.8 to 1.9 N/m with the mesh and the thickness.", "The cut leaves half of one plane on each side, and a face that ends in a whole plane can have very different values.", "The cut breaks 23.7 Zr–In (3.15 Å), 11.9 Ni–In (2.84 Å) and 11.9 Zr–Ni (2.68 Å) bonds per nm², for the two new faces together.", "The slab's two sides end in the same planes, but their atoms may lie differently, so its energy and stress are their means, and any pair of numbers has one for each.", "The slab is bare and stoichiometric. A learned potential (PET-OMat) chose its cut and starting positions, from which r²SCAN relaxed it, with its middle held. A reconstruction may have been missed, and no other thickness was tried."], "values": {"mean_surface_energy_J_per_m2": 1.89, "work_function_eV": [4.15, 4.01], "mean_tensile_surface_stress_averaged_over_directions_N_per_m": 1.6, "outer_atoms_move_out_from_slab_middle_A": [{"In": -0.06}, {"In": -0.02}]}, "structure": {"cell": {"a": 7.178, "c": 3.323}, "sites": [["Zr", "4g", 0.1678, 0.6678, 0], ["Ni", "4h", 0.3751, 0.8751, 0.5], ["In", "2b", 0, 0, 0.5]], "relaxed_in": "r²SCAN", "starting_structure": "a calculated one from the Materials Project", "slab": {"atoms": 60, "thickness_A": 15.2, "surface_cell": {"a": 3.32, "b": 20.3, "gamma": 90.0}}}, "ground_state": {"method": "r²SCAN", "program": "dft", "energy_above_hull_meV_per_atom": 0, "magnetic_order": "none"}, "notes_on_the_results": {"notes": ["Another cut of this face gives 1.9 J/m², as the mean of its two sides.", "Another cut of this face gives 1.87 J/m²."]}, "run_times": {"this_property": ["The learned potential PET-OMat, first guess at the structure, which DFT may not use (10 atoms): 8 s on 4 vCPUs (Intel Xeon).", "The learned potential PET-OMat, screening and relaxations of candidate slabs, 3 runs (at most 112 atoms): from 44 s (1 face) to 3.5 min (10 faces) on 16 vCPUs (AMD EPYC), summing to 5.1 min.", "r²SCAN relaxation in a fixed cell, 5 runs (cell with vacuum): from 33 s (20 atoms, 66 k-points, 5 steps) to 3.5 min (60 atoms, 22 k-points, 5 steps) on 16 vCPUs, summing to 8.3 min.", "r²SCAN single point, 9 runs: from 18 s (10 atoms, 1,360 k-points) to 2.4 min (60 atoms, 51 k-points, cell with vacuum) on 16 vCPUs (AMD EPYC), summing to 9.2 min.", "Together these used 6.0 vCPU-hours.", "These runs were for 5 cuts of its faces together."]}}